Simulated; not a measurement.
{"material": "amorphous SiO₂/largely crystalline HfO₂ with an oxide layer of 50% Ba and 50% Bi", "family": "dipole layers between amorphous silica and largely crystalline hafnia", "design": {"dopant": "Ba", "codopant": "Bi", "share": 50}, "added_cations_1e14_per_cm2": {"Ba": 3.63, "Bi": 3.63}, "method": "Learned potentials made this structure. NEP89 quenched the two films, and PET-MAD relaxed them, and then, with every mass set to 25 u, melted the middle of the stack at 5000 K, held it at 3200 K for 4.5 ps, cooled it to 1400 K in 9 ps and then to 100 K, and relaxed it. r²SCAN at 500 eV (PAW, Γ point, dipole correction) then relaxed it for up to 12 steps, towards 0.12 eV/Å. Atoms tagged 0 stayed where the potentials put them, and those tagged 2 moved as one body. The undoped stacks' and crystalline oxides' values were calculated beforehand in the DFT code, with the same PAW files. A threshold shift is the vacuum step of a blank, which is the same stack with a layer of HfO₂, less this stack's.", "check_against_measurements": "This method missed its check: for six elements, differences between mean shifts were 0.32 V off, where 0.25 was allowed and predicting no change gives 0.44. That supports a large change's direction, and not its size. The other quantities are unchecked. No measured shift was compared for Ba. No measured shift was compared for Bi.", "limits": "There is no silicon channel, gate metal or fixed charge, and the layer was put at the interface by hand. The potentials have no explicit long-range electrostatics. PET-MAD's energies favour large dipoles more than r²SCAN's do, so it probably exaggerates differences between layers. The slab's free faces can set its gap. The melt's height is fixed by an assumed volume for each oxide, which the added thickness mostly repeats.", "note": "This is one small glass. Its step scatters from glass to glass by 0.6 to 1.2 V, depending on the layer, so only the mean of many is a prediction. A state's shares are as the DFT code divides it among the atoms, and another division would give other shares.", "zero_of_the_shifts": "The blank only adds HfO₂ to HfO₂, which should shift nothing, yet its vacuum step lies 0.26 ± 0.05 V from that of the stack with no layer, for an unknown cause. So the zero of these shifts is unsure by about that much, and those from the blank were mostly more negative than the measured ones.", "threshold_shift_of_all_cells_V": {"mean": -1.156, "standard_error": 0.077, "cells": 127, "mean_from_the_stack_with_no_layer": -0.893}, "r2SCAN": {"vacuum_step_hafnia_less_silica_eV": 0.5, "slab_gap_eV": 3.552, "highest_filled_state_shares": {"O": 0.75, "Si": 0.01, "Hf": 0.01, "Ba": 0.01, "Bi": 0.22}, "lowest_empty_state_shares": {"O": 0.59, "Si": 0.14, "Hf": 0.02, "Ba": 0.05, "Bi": 0.2}, "threshold_shift_V": -1.789, "largest_force_left_eV_per_angstrom": 0.071, "dopants": {"Ba": {"effective_coordination_number": 4.93, "oxygen_bond_angstrom": 2.668, "share_of_its_oxygens_on_Si": 0.38, "share_of_its_oxygens_on_Hf": 0.56}, "Bi": {"effective_coordination_number": 3.56, "oxygen_bond_angstrom": 2.174, "share_of_its_oxygens_on_Si": 0.38, "share_of_its_oxygens_on_Hf": 0.54}}, "Si_O_Si_bridges": 44, "oxygens_on_one_Si": 8, "O_O_bonds": 0}, "structure_from_the_learned_potentials": {"cell_angstrom": [10.5, 10.5, 30.0], "elements": "O O O Si O Si Si Si Si O O O Si O O Si O O Si O Si O O Si O Si O Si O Si O O O O O Si O O Si O Si O O O O O O Si O O O O O O O Si O Si Si Si Si O Si O O O O O Si O O O O Hf O Hf Hf O O O O O O O O O Hf Hf O O O Hf O Hf O O O O Hf O Hf O O O Hf O Hf Hf O O O O Hf Hf Hf O Hf Hf O Hf O O O Hf Hf Hf O O O Hf O Hf O O O O O O O O Hf O O O Ba Bi Bi O O Ba O O Bi O O O Ba O O Bi O Ba", "tags": "101001111001011111000011000010001111110101010010000100011110101101010100221221221222211121211122222122112111212212211112111122121221112121111222111111111111111111", "positions_angstrom": [[2.421, 5.111, 10.624], [8.64, 5.703, 7.755], [2.446, 9.86, 9.317], [5.654, 4.928, 6.946], [6.681, 10.021, 9.055], [6.192, 1.024, 9.302], [0.006, 6.596, 12.99], [2.87, 6.289, 11.677], [1.414, 4.705, 9.428], [6.353, 4.644, 8.392], [8.553, 8.902, 7.637], [10.118, 6.663, 14.506], [1.719, 0.686, 8.736], [10.429, 0.356, 14.773], [9.93, 5.2, 12.31], [1.957, 1.784, 11.75], [5.062, 1.055, 10.45], [6.192, 3.043, 11.819], [2.967, 1.622, 6.167], [2.766, 3.223, 5.856], [8.082, 9.222, 9.134], [2.188, 3.916, 8.225], [8.301, 7.773, 9.962], [5.001, 1.844, 11.868], [8.873, 7.211, 5.608], [7.969, 4.474, 8.602], [9.904, 9.843, 5.596], [2.728, 4.519, 6.81], [1.024, 3.008, 12.323], [0.227, 0.651, 6.137], [0.451, 7.987, 6.978], [4.494, 1.259, 5.674], [8.934, 2.836, 11.93], [9.236, 9.903, 10.134], [7.961, 4.375, 10.224], [2.275, 8.303, 9.589], [1.574, 1.527, 10.164], [9.735, 7.826, 12.168], [8.563, 2.838, 6.214], [5.642, 2.267, 15.455], [8.208, 5.837, 6.184], [7.476, 1.788, 9.933], [2.876, 1.287, 7.761], [5.303, 0.95, 13.151], [8.455, 3.114, 7.828], [5.592, 3.574, 6.08], [2.252, 1.702, 15.143], [9.53, 8.482, 6.424], [0.432, 0.506, 7.753], [6.58, 5.996, 6.137], [1.726, 0.815, 5.475], [4.797, 10.245, 15.458], [4.114, 5.325, 7.071], [0.811, 6.047, 8.764], [7.326, 1.817, 5.799], [9.72, 8.391, 10.654], [2.116, 9.499, 14.992], [5.8, 0.788, 14.745], [1.544, 0.431, 14.432], [1.43, 6.865, 7.512], [7.622, 2.96, 11.006], [1.761, 5.754, 6.361], [10.267, 3.762, 11.657], [0.14, 3.926, 10.07], [8.563, 4.352, 5.529], [4.111, 5.854, 12.554], [5.712, 1.647, 7.913], [3.153, 7.652, 10.782], [5.797, 2.002, 6.342], [1.763, 0.525, 12.744], [2.737, 7.598, 8.142], [9.898, 2.016, 5.833], [8.307, 3.093, 22.712], [9.781, 10.092, 24.096], [4.309, 6.762, 18.744], [9.782, 3.092, 24.096], [1.943, 8.342, 22.993], [4.404, 8.32, 20.848], [0.576, 4.84, 24.464], [3.056, 6.592, 22.708], [9.703, 8.452, 20.148], [5.777, 6.594, 22.515], [8.635, 1.344, 24.525], [3.384, 4.842, 24.523], [8.305, 6.595, 22.712], [4.424, 4.696, 20.307], [5.53, 2.997, 20.496], [3.098, 8.326, 19.307], [0.576, 8.343, 24.467], [1.723, 6.639, 18.771], [5.776, 10.092, 22.515], [5.601, 10.044, 20.298], [1.752, 4.909, 20.82], [0.247, 6.66, 20.288], [0.53, 3.092, 22.508], [5.824, 1.342, 24.472], [3.058, 3.092, 22.708], [8.636, 8.344, 24.525], [4.53, 3.091, 24.098], [7.005, 1.346, 20.894], [7.194, 1.344, 23.0], [3.383, 1.343, 24.522], [4.124, 4.629, 17.269], [9.319, 9.219, 17.217], [7.195, 4.843, 22.998], [8.316, 1.679, 16.987], [5.579, 6.611, 20.435], [0.557, 10.054, 20.328], [0.527, 10.091, 22.509], [6.026, 5.128, 15.073], [0.528, 6.593, 22.51], [8.637, 4.845, 24.524], [8.104, 8.234, 18.694], [7.192, 8.344, 23.002], [1.946, 4.841, 22.993], [4.432, 9.645, 18.69], [5.67, 6.155, 16.89], [2.999, 4.983, 18.91], [6.799, 6.486, 18.834], [4.527, 10.092, 24.099], [1.71, 8.29, 20.884], [6.958, 4.895, 20.882], [9.692, 0.571, 19.375], [8.191, 4.815, 19.195], [1.944, 1.343, 22.992], [9.781, 6.593, 24.096], [1.676, 9.706, 18.662], [5.825, 4.842, 24.469], [7.473, 4.78, 17.172], [4.528, 6.591, 24.099], [5.78, 3.092, 22.514], [7.971, 1.481, 19.006], [6.949, 8.256, 20.71], [9.731, 4.968, 20.63], [3.383, 8.342, 24.521], [7.098, 10.104, 18.872], [0.576, 1.343, 24.464], [9.367, 6.49, 18.632], [6.311, 8.091, 13.876], [1.406, 1.398, 20.856], [0.566, 3.247, 20.305], [3.055, 10.093, 22.709], [8.304, 10.093, 22.712], [5.824, 8.342, 24.474], [0.853, 7.669, 16.445], [7.472, 3.499, 15.566], [7.949, 8.754, 15.051], [7.314, 0.276, 14.751], [1.817, 3.361, 18.711], [3.456, 1.181, 17.546], [3.484, 2.412, 11.94], [6.71, 3.116, 18.932], [10.196, 0.676, 16.894], [7.012, 7.835, 16.783], [4.12, 7.154, 15.921], [0.699, 8.169, 10.051], [3.549, 4.09, 14.742], [4.536, 1.368, 20.106], [9.343, 3.079, 19.176], [4.142, 8.525, 14.348], [1.609, 6.612, 12.684], [6.631, 6.062, 12.557]]}, "structure_after_r2SCAN": {"cell_angstrom": [10.5, 10.5, 30.0], "elements": "O O O Si O Si Si Si Si O O O Si O O Si O O Si O Si O O Si O Si O Si O Si O O O O O Si O O Si O Si O O O O O O Si O O O O O O O Si O Si Si Si Si O Si O O O O O Si O O O O Hf O Hf Hf O O O O O O O O O Hf Hf O O O Hf O Hf O O O O Hf O Hf O O O Hf O Hf Hf O O O O Hf Hf Hf O Hf Hf O Hf O O O Hf Hf Hf O O O Hf O Hf O O O O O O O O Hf O O O Ba Bi Bi O O Ba O O Bi O O O Ba O O Bi O Ba", "tags": "101001111001011111000011000010001111110101010010000100011110101101010100221221221222211121211122222122112111212212211112111122121221112121111222111111111111111111", "positions_angstrom": [[2.445, 5.136, 10.595], [8.64, 5.703, 7.755], [2.455, 9.874, 9.312], [5.654, 4.928, 6.946], [6.681, 10.021, 9.055], [6.206, 1.033, 9.303], [0.047, 6.584, 12.955], [2.912, 6.313, 11.644], [1.425, 4.711, 9.428], [6.353, 4.644, 8.392], [8.553, 8.902, 7.637], [10.162, 6.671, 14.463], [1.719, 0.686, 8.736], [10.646, 0.53, 14.546], [9.952, 5.203, 12.269], [2.031, 1.868, 11.66], [5.074, 1.084, 10.435], [6.199, 3.148, 11.729], [2.967, 1.622, 6.167], [2.766, 3.223, 5.856], [8.082, 9.222, 9.134], [2.188, 3.916, 8.225], [8.306, 7.77, 9.945], [5.007, 1.972, 11.795], [8.873, 7.211, 5.608], [7.969, 4.474, 8.602], [9.904, 9.843, 5.596], [2.728, 4.519, 6.81], [1.045, 3.012, 12.286], [0.227, 0.651, 6.137], [0.451, 7.987, 6.978], [4.494, 1.259, 5.674], [8.953, 2.833, 11.896], [9.238, 9.902, 10.123], [8.004, 4.404, 10.208], [2.28, 8.32, 9.578], [1.576, 1.584, 10.1], [9.776, 7.818, 12.127], [8.563, 2.838, 6.214], [5.852, 2.537, 15.303], [8.208, 5.837, 6.184], [7.49, 1.812, 9.914], [2.876, 1.287, 7.761], [5.304, 1.13, 13.101], [8.455, 3.114, 7.828], [5.592, 3.574, 6.08], [2.461, 1.879, 14.903], [9.53, 8.482, 6.424], [0.432, 0.506, 7.753], [6.58, 5.996, 6.137], [1.726, 0.815, 5.475], [5.043, 10.466, 15.388], [4.114, 5.325, 7.071], [0.811, 6.047, 8.764], [7.326, 1.817, 5.799], [9.734, 8.391, 10.628], [2.336, 9.664, 14.855], [5.975, 1.043, 14.638], [1.762, 0.571, 14.263], [1.43, 6.865, 7.512], [7.643, 2.992, 10.984], [1.761, 5.754, 6.361], [10.283, 3.758, 11.636], [0.15, 3.926, 10.047], [8.563, 4.352, 5.529], [4.191, 5.909, 12.467], [5.712, 1.647, 7.913], [3.167, 7.683, 10.756], [5.797, 2.002, 6.342], [1.982, 0.56, 12.582], [2.737, 7.598, 8.142], [9.898, 2.016, 5.833], [8.595, 3.536, 22.4], [10.069, 10.534, 23.785], [4.572, 7.174, 18.453], [10.07, 3.535, 23.785], [2.231, 8.784, 22.682], [4.678, 8.752, 20.542], [0.865, 5.283, 24.152], [3.344, 7.034, 22.397], [9.971, 8.882, 19.851], [6.066, 7.036, 22.203], [8.924, 1.786, 24.213], [3.672, 5.285, 24.211], [8.593, 7.038, 22.401], [4.705, 5.132, 20.041], [5.822, 3.441, 20.193], [3.377, 8.751, 18.997], [0.864, 8.785, 24.156], [1.989, 7.06, 18.481], [6.064, 10.535, 22.204], [5.863, 10.482, 20.003], [2.036, 5.338, 20.508], [0.524, 7.096, 20.0], [0.818, 3.534, 22.197], [6.113, 1.784, 24.16], [3.347, 3.535, 22.397], [8.924, 8.787, 24.214], [4.818, 3.534, 23.787], [7.286, 1.794, 20.585], [7.482, 1.786, 22.689], [3.671, 1.786, 24.21], [4.452, 4.957, 17.072], [9.534, 9.614, 16.942], [7.483, 5.286, 22.687], [8.565, 2.063, 16.691], [5.851, 7.03, 20.14], [0.829, 10.482, 20.029], [0.815, 10.534, 22.198], [6.251, 5.391, 14.833], [0.816, 7.035, 22.198], [8.925, 5.287, 24.212], [8.344, 8.647, 18.43], [7.48, 8.786, 22.69], [2.234, 5.283, 22.682], [4.696, 10.083, 18.404], [5.957, 6.48, 16.626], [3.27, 5.413, 18.655], [7.065, 6.864, 18.535], [4.815, 10.534, 23.788], [1.987, 8.729, 20.572], [7.247, 5.322, 20.577], [9.964, 0.985, 19.058], [8.484, 5.234, 18.894], [2.232, 1.785, 22.681], [10.069, 7.035, 23.785], [1.926, 10.125, 18.351], [6.113, 5.284, 24.157], [7.838, 5.176, 16.846], [4.816, 7.033, 23.787], [6.068, 3.534, 22.203], [8.236, 1.905, 18.719], [7.226, 8.675, 20.382], [10.02, 5.393, 20.314], [3.671, 8.785, 24.209], [7.362, 10.533, 18.585], [0.864, 1.786, 24.153], [9.642, 6.93, 18.333], [6.543, 8.395, 13.585], [1.685, 1.83, 20.524], [0.843, 3.674, 19.997], [3.343, 10.535, 22.398], [8.593, 10.536, 22.401], [6.112, 8.785, 24.162], [0.932, 7.937, 16.252], [7.735, 3.772, 15.34], [8.177, 9.073, 14.76], [7.498, 0.578, 14.496], [2.069, 3.81, 18.385], [3.641, 1.589, 17.358], [3.514, 2.585, 11.776], [7.002, 3.556, 18.622], [10.442, 1.02, 16.644], [7.26, 8.198, 16.485], [4.413, 7.416, 15.652], [0.697, 8.185, 9.994], [3.799, 4.296, 14.641], [4.815, 1.814, 19.817], [9.624, 3.486, 18.877], [4.376, 8.835, 14.157], [1.645, 6.612, 12.641], [6.723, 6.275, 12.424]]}, "run_times": ["melt and quench of 2 cells with the learned potential PET-MAD, 64 runs (162 atoms): 2,281 to 5,493 s each on 4 vCPUs (AMD EPYC, Intel Xeon).", "r²SCAN relaxation, 128 runs (162 atoms): 98 to 1,058 s each on 16 vCPUs (AMD EPYC, Intel Xeon).", "HSE06 single point, 4 runs (162 atoms): 398 to 1,083 s each on 16 vCPUs (AMD EPYC, Intel Xeon)."]}